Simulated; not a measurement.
{"formula": "BiTeCl", "space_group": "P6_3mc", "property": "relaxed structure and ground state", "method": {"name": "rVV10", "program": "VASP 6.6.1", "in_general": "The crystal is relaxed with density functional theory in VASP, a plane-wave PAW code, using rVV10, a nonlocal van der Waals functional, with spin. DFT starts from a learned potential's guess (PET-MAD or PET-OMat) where that lies near the starting structure, and from the starting structure too where the guess goes far. A few collinear magnetic orders are tried wherever a moment survives, and the relaxation keeps the starting symmetry unless such an order lowers it. All this is at 0 K, for perfectly ordered crystals, without zero-point energy, spin–orbit coupling or a Hubbard U. VASP gives the energies, forces and stresses, and our own optimiser moves the atoms and the cell, with the stress corrected for the finite cutoff.", "caveats": ["Spin–orbit coupling, which is left out, may narrow or close this gap. In our tests on 266 insulators with bismuth, pooled over methods from PBE and r²SCAN to hybrids and G₀W₀, it took 0.45 eV off the gap in the median, and up to 1.7."]}, "values": {"volume_Å3_per_atom": 33.7, "density_g_per_cm3": 6.11, "formation_energy_eV_per_atom": -0.677, "band_gap_eV": 0.98, "least_direct_gap_eV": 1.0, "magnetic_order": "none"}, "structure": {"cell": {"a": 4.336, "c": 12.417}, "sites": [["Bi", "2b", "1/3", "2/3", 0], ["Te", "2b", "1/3", "2/3", 0.3575], ["Cl", "2a", 0, 0, 0.1374]], "relaxed_in": "rVV10", "starting_structure": "a calculated one from the Materials Project", "before_relaxation": {"space_group": "P6_3mc", "cell": {"a": 4.284, "c": 13.09}, "sites": [["Bi", "2b", "1/3", "2/3", 0], ["Te", "2b", "1/3", "2/3", 0.3668], ["Cl", "2a", 0, 0, 0.126]]}}, "notes_on_the_results": {"notes": ["Relaxed BiTeCl: space group P6_3mc, 6 atoms in the primitive cell, 33.70 Å³ per atom, 6.11 g/cm³", "Neighbours: Bi has 3 Cl at 3.03 Å and 3 Te at 3.07 Å. Te has 3 Bi at 3.07 Å. Cl has 3 Bi at 3.03 Å.", "The strongest bonds, judged by their lengths, form layers, and the shortest contact between those is Te–Cl at 3.71 Å.", "Formation energy: −0.677 eV per atom, from rhombohedral Bi (space group R-3m), trigonal Te (space group P3_121) and Cl₂ molecules.", "Magnetism: no moments survive from a start with parallel spins.", "Band gap (rVV10): 0.98 eV, indirect, from a point near k = (0.05, 0, 0) to Γ. At their nearest, the two edges' k-points lie 0.08 Å⁻¹ apart. The least direct gap is 1.00 eV, at Γ. Spin–orbit coupling, which is left out, may narrow or close this gap. In our tests on 266 insulators with bismuth, pooled over methods from PBE and r²SCAN to hybrids and G₀W₀, it took 0.45 eV off the gap in the median, and up to 1.7. Here k is in the reciprocal axes of the conventional cell."]}, "run_times": {"this_calculation": ["VASP, rVV10 single point (6 atoms, 50 k-points, spin-polarised, light settings): 78 s on 16 vCPUs (AMD EPYC).", "The learned potential PET-OMat, finite-difference Hessian to precondition DFT's relaxation, 3 runs (6 atoms): 7 to 10 s each on 4 vCPUs (AMD EPYC), summing to 25 s.", "VASP, rVV10 relaxation, 3 runs (6 atoms): from 78 s (147 k-points, 3 steps) to 4.7 min (50 k-points, 5 steps) on 16 vCPUs (AMD EPYC), summing to 7.9 min.", "VASP, rVV10 single point with band energies, 2 runs (6 atoms, 54 k-points): 30 s (bands at 14 k-points) and 77 s (bands at 65 k-points) on 16 vCPUs (AMD EPYC).", "Together these used 3.0 vCPU-hours."]}}